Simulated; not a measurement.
{"formula": "CdBrF", "space_group": "P2_1/m", "property": "spin–orbit splittings at the band edges", "method": {"name": "r²SCAN with spin–orbit coupling", "program": "dft", "known_error": "In our tests on 11 semiconductors with no atom heavier than tellurium, r²SCAN's split-off energies were typically 5% under the measured ones (in Carrier and Wei, arXiv:cond-mat/0403409), while its gaps are usually too narrow, and its spin splittings have had only one test against measurement (Sakano et al., arXiv:1205.3005)."}, "notes": ["The bands, and so the gap, were made self-consistent with spin–orbit coupling, with no atom moved.", "The crystal has an inversion, which with time reversal keeps every level twofold, so no band's spins are split.", "The remaining notes are on the crystal's structure and ground state.", "The gap of a halide in r²SCAN+rVV10 is typically 25 to 35% too narrow, by our tests."], "values": {"r²SCAN_gap_without_the_coupling_eV": 3.07, "r²SCAN_gap_with_the_coupling_eV": 3.02, "valence_top_at": "Γ", "conduction_bottom_at": "Γ", "valence_spin_splitting_meV": 0, "valence_spin_splitting_coefficient_α_eV_Å": 0, "conduction_spin_splitting_meV": 0, "conduction_spin_splitting_coefficient_α_eV_Å": 0}, "structure": {"cell": {"a": 6.215, "b": 3.78, "c": 6.315, "beta": 114.61}, "sites": [["Cd", "2e", 0.2349, 0.25, 0.4841], ["Br", "2e", 0.6945, 0.25, 0.8018], ["F", "2e", 0.8436, 0.25, 0.3625]], "relaxed_in": "r²SCAN+rVV10", "starting_structure": "a calculated one from the Alexandria database"}, "ground_state": {"method": "r²SCAN+rVV10", "program": "dft", "energy_above_hull_meV_per_atom": 69, "magnetic_order": "none"}, "notes_on_the_results": {"notes": ["Without the coupling, neither edge is a threefold level that lies clear of the other bands, so no split-off energy is given."]}, "run_times": {"this_property": ["r²SCAN single point, 2 runs (6 atoms): 5 s (72 k-points) and 7 s (288 k-points) on 4 vCPUs.", "r²SCAN single point with band energies, 2 runs (6 atoms, 72 k-points): 4 s (bands at 15 k-points) and 7 s (bands at 151 k-points) on 4 vCPUs (AMD EPYC).", "r²SCAN+SOC single point with band energies (6 atoms, 72 k-points, with a search for the band edges over many further k-points): 8 s on 16 vCPUs (Intel Xeon).", "Together these used 3.7 vCPU-minutes."]}}